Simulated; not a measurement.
{"formula": "Ba2Au3Ge5", "space_group": "Ibam", "property": "Mössbauer parameters", "of": {"nucleus": "197Au"}, "method": {"name": "r²SCAN", "program": "dft", "known_error": "Those of linear gold(I) were 11 to 38% too small, and those of square-planar gold(III) up to 1.9 mm/s off, most of all where the measured one is near zero."}, "notes": ["Spin–orbit coupling is left out, which can move the gradients at and beside Au. In our tests it moved some heavy elements' by next to nothing, and Bi's in Bi₂Se₃ by over half.", "The line was fitted to shifts from −1.47 to +2.45 mm/s, so one outside that range may be further off."], "caution": "Some of these results are doubtful; see the notes after them.", "structure": {"cell": {"a": 10.513, "b": 13.172, "c": 6.579}, "sites": [["Ba", "8j", 0.2465, 0.3772, 0], ["Au", "4a", 0, 0, 0.25], ["Au", "8j", 0.1208, 0.6292, 0], ["Ge", "4b", 0.5, 0, 0.25], ["Ge", "8g", 0, 0.2454, 0.25], ["Ge", "8j", 0.1283, 0.1253, 0]], "relaxed_in": "r²SCAN", "starting_structure": "a calculated one from the Alexandria database"}, "values": {"sites": {"Au1": {"isomer_shift_mm_per_s": null, "quadrupole_splitting_mm_per_s": 0.07}, "Au2": {"isomer_shift_mm_per_s": null, "quadrupole_splitting_mm_per_s": -0.38, "Vzz_1e21_V_per_m2": -3.55, "asymmetry": 0.26, "Vzz_axis": "at 24° to its shortest bond (to Ge)"}}}, "ground_state": {"method": "r²SCAN", "program": "dft", "energy_above_hull_meV_per_atom": 11, "magnetic_order": "none"}, "notes_on_the_results": {"notes": ["The parameters are for atoms at rest. Velocities are for the γ ray of 77.3 keV. The splitting has the sign of eQVzz, for the ground level's tabulated quadrupole moment Q of +547 mb (Stone, IAEA, INDC(NDS)-0833, 2021). A site's number counts its element's sites in the structure's order.", "At Au1 the isomer shift comes out as +2.78 mm/s.", "At Au1, a coarser mesh of k-points changes the quadrupole splitting by 0.03 mm/s.", "So its gradient, in 10²¹ V/m², isn't given as a value: Vzz = +0.70 along b and η = 0.22.", "At Au2 the isomer shift comes out as +3.32 mm/s.", "At Au2, a coarser mesh of k-points changes the quadrupole splitting by 0.02 mm/s.", "By Löwdin's projections in the DFT code, Au1's d orbitals hold 9.63 electrons, and dxy + dx²−y² − (dxz + dyz)/2 − dz² is 0.00, with z along the axis of Vzz; Au2's d orbitals hold 9.55 electrons, and dxy + dx²−y² − (dxz + dyz)/2 − dz² is −0.02, with z along the axis of Vzz. These counts move charge from anions to cations, so they compare only between sites with like neighbours, and to about 0.03 electron. A positive imbalance makes Vzz more positive, but uneven p orbitals, which aren't counted, often outweigh it.", "The isomer shift is against a source in Pt, from the density at the nucleus by a straight line that is fitted to the measured shifts of 12 sites. It misses those by nearly a fifth of their range, so the shift isn't given as a value."]}, "run_times": {"this_property": ["r²SCAN single point with electric field gradients (20 atoms, 500 k-points): 36 s on 16 vCPUs (Intel Xeon).", "r²SCAN single point with electric field gradients on a coarser k-mesh as a check (20 atoms, 256 k-points): 3.9 min on 4 vCPUs (Intel Xeon).", "r²SCAN single point (20 atoms, 256 k-points): 27 s on 16 vCPUs (AMD EPYC).", "Together these used 32 vCPU-minutes."]}}